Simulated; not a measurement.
{"formula": "Hf13S24", "space_group": "P-1", "property": "relaxed structure and formation energy", "method": {"name": "r²SCAN", "program": "dft", "known_error": "On compounds other than oxides and halides in our tests, it missed measured formation enthalpies by 0.06 eV per atom and volumes by 1.6% on average. Its competing phases and elements may have used any of our builds. Put on one zero, their energies agreed within 0.13 meV per atom in nine of ten, but about one magnetic run in fifty ended in another state."}, "notes": ["A learned potential took the relaxation's first steps, and DFT finished it. No distortion of lower symmetry was looked for, except any that an order of spins or orbitals brings, so the crystal may be unstable against one.", "The values with spin–orbit coupling rest on a further run, with no atom moved. All the others leave it out.", "The hull is built from a list of measured and predicted phases of these elements, in the same method. Most of those were relaxed by a learned potential and then loosely by DFT, which in a few left the potential's cell as it was.", "In our tests the cohesive energies of 22 transition metals missed by 0.4 eV per atom on average, and a compound carries its elements' errors in proportion.", "The states at the Fermi level are averaged over about 0.1 eV.", "A label such as Hf1 counts that element's sites, in the structure's order.", "The formation energy is relative to hcp Hf and orthorhombic S₈.", "Our list of phases has no other structure of this formula, so none was compared."], "structure": {"cell": {"a": 9.435, "b": 9.437, "c": 10.882, "alpha": 67.35, "beta": 67.32, "gamma": 83.54}, "sites": [["Hf", "1a", 0, 0, 0], ["Hf", "1c", 0, 0.5, 0], ["Hf", "1d", 0.5, 0, 0], ["Hf", "2i", 0.0046, 0.5028, 0.6609], ["Hf", "2i", 0.248, 0.2572, 0.1674], ["Hf", "2i", 0.2491, 0.2549, 0.4966], ["Hf", "2i", 0.2582, 0.2581, 0.8282], ["Hf", "2i", 0.4919, 0.0015, 0.3343], ["S", "2i", 0.038, 0.7046, 0.4177], ["S", "2i", 0.0402, 0.708, 0.0842], ["S", "2i", 0.0373, 0.7016, 0.7541], ["S", "2i", 0.2084, 0.043, 0.0826], ["S", "2i", 0.2102, 0.0428, 0.7503], ["S", "2i", 0.2102, 0.0488, 0.4133], ["S", "2i", 0.2859, 0.4567, 0.2529], ["S", "2i", 0.2877, 0.4568, 0.9196], ["S", "2i", 0.2896, 0.4566, 0.5833], ["S", "2i", 0.4599, 0.7966, 0.2477], ["S", "2i", 0.4672, 0.7985, 0.5772], ["S", "2i", 0.4663, 0.7978, 0.9133]], "relaxed_in": "r²SCAN", "before_relaxation": {"source": "a guess, made by putting other elements into another crystal's structure, and relaxing or resizing it with learned potentials", "space_group": "P-1", "cell": {"a": 9.47, "b": 9.486, "c": 10.929, "alpha": 67.34, "beta": 67.31, "gamma": 83.42}, "sites": [["Hf", "1a", 0, 0, 0], ["Hf", "1c", 0, 0.5, 0], ["Hf", "1d", 0.5, 0, 0], ["Hf", "2i", 0.0026, 0.5021, 0.6612], ["Hf", "2i", 0.2472, 0.2559, 0.1686], ["Hf", "2i", 0.2496, 0.2535, 0.4969], ["Hf", "2i", 0.2609, 0.2596, 0.8266], ["Hf", "2i", 0.4918, 0.0027, 0.3341], ["S", "2i", 0.0365, 0.7032, 0.4192], ["S", "2i", 0.0365, 0.7089, 0.085], ["S", "2i", 0.0373, 0.6982, 0.7545], ["S", "2i", 0.2085, 0.0457, 0.0796], ["S", "2i", 0.2104, 0.0447, 0.752], ["S", "2i", 0.2109, 0.0492, 0.4134], ["S", "2i", 0.2849, 0.4543, 0.2539], ["S", "2i", 0.2859, 0.455, 0.9217], ["S", "2i", 0.2873, 0.4544, 0.5841], ["S", "2i", 0.4594, 0.7991, 0.2468], ["S", "2i", 0.4677, 0.8, 0.5764], ["S", "2i", 0.4685, 0.7986, 0.9129]]}}, "values": {"formation_energy_eV_per_atom": -1.781, "energy_above_hull_meV_per_atom": 13, "cohesive_energy_eV_per_atom": 5.93, "band_gap_eV": 0.0, "states_at_fermi_level_per_eV_per_atom": 0.3, "unenhanced_sommerfeld_coefficient_mJ_per_K2_per_mol_of_atoms": 0.7, "density_g_per_cm3": 6.22, "volume_Å3_per_atom": 22.28, "magnetic_order": "none", "formation_energy_with_spin_orbit_eV_per_atom": -1.778, "band_gap_with_spin_orbit_eV": 0.0, "states_at_fermi_level_with_spin_orbit_per_eV_per_atom": 0.3, "dimensions_of_bonding": 3, "is_polar": false, "nearest_neighbours_Å": {"Hf–S": 2.5}, "neighbours": {"Hf1": "6 S at 2.58 Å and 2 Hf at 3.11 Å [HfS₆ octahedron]", "Hf2, Hf3, Hf4, Hf5, Hf6 and Hf8": "6 S at 2.50 to 2.64 Å [HfS₆ octahedron, angles 87 to 93°]", "Hf7": "6 S (3 at 2.52, 2 at 2.62 and 1 at 2.63 Å) and 1 Hf at 3.11 Å [HfS₆ octahedron, angles 87 to 93°]", "S1, S3, S6, S7, S8, S9, S10, S11 and S12": "3 Hf at 2.50 to 2.57 Å", "S2, S4 and S5": "4 Hf at 2.58 to 2.64 Å"}, "lowest_mixture_of_other_formulas": [{"formula": "HfS2", "space_group": "P-3m1", "share_of_atoms": 0.649, "formation_energy_eV_per_atom": -1.804, "structure_is_from": "the Materials Project"}, {"formula": "Hf5S8", "space_group": "R-3m", "share_of_atoms": 0.351, "formation_energy_eV_per_atom": -1.776, "structure_is_by_analogy": true}], "energy_above_that_mixture_meV_per_atom": 13}, "notes_on_the_results": {"notes": ["Through its 6 S, each Hf shares faces with 0 to 2 Hf, edges with 0 to 6 Hf, and corners with 0 to 12 Hf (Hf–S–Hf 131 to 132°).", "The relaxed crystal is itself among the listed phases, one built by analogy with a form of Ti₁₃S₂₄.", "No lower state came from starting with parallel spins.", "Its Fermi level lies about 0.6 eV above a gap of about 1.2 eV, with 4 electrons between them for every 37 atoms."]}, "run_times": {"relaxation_and_ground_state": ["The learned potential PET-MAD, first guess at the structure, which DFT may not use (37 atoms): 12 s on 4 vCPUs (AMD EPYC).", "r²SCAN single point, 5 runs (37 atoms): from 28 s (48 k-points, light settings) to 2.2 min (245 k-points) on 16 vCPUs (AMD EPYC), summing to 5.3 min.", "r²SCAN relaxation (37 atoms, 48 k-points, 6 steps): 78 s on 16 vCPUs (AMD EPYC).", "r²SCAN single point with band energies (37 atoms, 80 k-points, bands at 196 k-points): 2.1 min on 16 vCPUs (AMD EPYC).", "r²SCAN single point with density of states (37 atoms, 3×3×3 k-mesh, 6×6×6 k-mesh for the density of states): 70 s on 16 vCPUs (AMD EPYC).", "r²SCAN+SOC single point with density of states (37 atoms, 3×3×3 k-mesh, 6×6×6 k-mesh for the density of states): 4.2 min on 16 vCPUs (AMD EPYC).", "Together these used 3.8 vCPU-hours."]}}